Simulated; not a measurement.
{"formula": "Tl4PbSe3", "space_group": "I4/mcm", "property": "orbital make-up of the electronic states", "method": {"name": "r²SCAN+rVV10, with Löwdin's projections of the states", "program": "our DFT code", "known_error": "In our tests on 61 crystals, our DFT code and VASP agreed within 0.05 eV on a centre and 1 point on a share nine times in ten, but another choice of orbitals often changes a share by 10 to 60% of itself, and typically moves a centre by 0.1 eV, or by 0.3 for an early metal's d and 0.7 for a metal's p."}, "notes": ["Our DFT code projects the states on free atoms' orbitals, made orthogonal by Löwdin's method, and our own script averages over energy, so counts and shares are approximate.", "A shell's centre is the mean energy of the middle 80% of its filled states, over all its element's atoms, and its marks are the means around their 10% and 90% points. Its count includes its share of the bonds, so a formally empty shell has one too.", "Energies are from the valence-band top, and states are counted down to −17 eV. A shell may have gaps between its marks, so its centre is a mean and needn't be a level. Weight in a distant band can pull a mark far out, and the centre too.", "The shares of the highest filled and the lowest empty state are means over any states that are degenerate with them. Those within 0.3 eV can differ, since a flatter band nearby can outweigh that state.", "The rest of the states lies in shells that aren't named, such as most elements' outer s, or in no orbital, as between the atoms.", "These states are calculated without spin–orbit coupling, which would split Pb 6p, Se 4p and Tl 6p, and could mix or swap the make-up of the band edges.", "The remaining notes are on the crystal's structure and ground state.", "A real form can lie above another if it is made at high pressure or temperature. DFT can also misrank two forms, as r²SCAN puts rutile above anatase, and hcp Co above bcc.", "Without spin–orbit coupling, the gap in r²SCAN+rVV10 of a compound of Pb, Bi or Po can be far wider than the real one, as it is in PbTe and Bi₂Te₃."], "values": {"filled_shells": {"Tl 6s": {"electrons_per_atom": 1.7, "centre_eV": -5.21, "lower_mark_eV": -7.4, "upper_mark_eV": -1.3}, "Tl 6p": {"electrons_per_atom": 1.2, "centre_eV": null, "lower_mark_eV": null, "upper_mark_eV": -1.5}, "Pb 6s": {"electrons_per_atom": 1.9, "centre_eV": -7.99, "lower_mark_eV": -9.7, "upper_mark_eV": -2.6}, "Pb 6p": {"electrons_per_atom": 1.6, "centre_eV": null, "lower_mark_eV": null, "upper_mark_eV": -1.7}, "Se 4p": {"electrons_per_atom": 4.5, "centre_eV": -2.35, "lower_mark_eV": -5.4, "upper_mark_eV": -1.0}}, "shares_within_0.3_eV_of_the_valence_band_top_percent": {"Se 4p": 53, "Tl 6s": 37, "Tl 6p": 9, "Pb 6p": 1, "the rest": 1}, "shares_within_0.3_eV_of_the_conduction_band_bottom_percent": {"Pb 6p": 41, "Tl 6p": 31, "Se 4p": 8, "Tl 6s": 1, "Pb 6s": 1, "the rest": 18}, "shares_of_the_highest_filled_state_percent": {"Se 4p": 55, "Tl 6s": 39, "Tl 6p": 4, "Pb 6p": 1}, "shares_of_the_lowest_empty_state_percent": {"Pb 6p": 45, "Tl 6p": 35, "the rest": 21}}, "structure": {"cell": {"a": 8.469, "c": 12.605}, "sites": [["Tl", "16l", 0.1483, 0.6483, 0.1572], ["Pb", "4c", 0, 0, 0], ["Se", "4a", 0, 0, 0.25], ["Se", "8h", 0.3349, 0.8349, 0]], "relaxed_in": "r²SCAN+rVV10", "starting_structure": "a calculated one from the Materials Project"}, "ground_state": {"method": "r²SCAN+rVV10", "program": "our DFT code", "energy_above_hull_meV_per_atom": 8, "magnetic_order": "none"}, "notes_on_the_results": {"notes": ["Part of Tl 6p lies far down, among the s bands, which pull its lower mark down to −12.8 eV, and can pull its centre too, which comes out at −4.76 eV, so neither is given as a value.", "Part of Pb 6p lies far down, among the s bands, which pull its lower mark down to −11.6 eV, and can pull its centre too, which comes out at −4.10 eV, so neither is given as a value.", "The remaining notes are on the crystal's structure and ground state.", "The crystal lies 8 meV per atom above another structure of this formula, one from the Materials Project in space group P4/ncc."]}, "run_times": {"this_property": ["Our DFT code, r²SCAN+rVV10 single point with density of states (16 atoms, 6×6×6 k-mesh, 9×9×9 k-mesh for the density of states): 42 s on 16 vCPUs (AMD EPYC)."]}}